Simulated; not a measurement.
{"formula": "BaMgTaN3", "space_group": "Cmcm", "property": "band gap under pressure", "method": {"name": "r²SCAN, from cells of slightly less and more volume with the shape and atoms relaxed, at 0 K", "program": "dft", "known_error": "In our tests of r²SCAN on nine mostly stiff crystals without moments, the gap's dE/d ln V was on average 1.0 eV from the measured one and its dE/dP 7 meV per GPa, though a soft crystal's error per GPa can be many times that."}, "notes": ["The slopes leave out spin–orbit coupling, which can change them.", "The remaining notes are on the crystal's structure and ground state.", "The gap in r²SCAN is typically 20 to 30% too narrow, by our tests."], "caution": "Some of these results are doubtful; see the notes after them.", "structure": {"cell": {"a": 5.757, "b": 10.706, "c": 5.713}, "sites": [["Ba", "4c", 0, 0.24, 0.25], ["Mg", "4c", 0, 0.935, 0.25], ["Ta", "4c", 0, 0.5577, 0.25], ["N", "4c", 0, 0.7347, 0.25], ["N", "8e", 0.2613, 0, 0]], "relaxed_in": "r²SCAN", "starting_structure": "a calculated one from the Alexandria database"}, "values": {"gap_slope_with_pressure_meV_per_GPa": -3.8, "gap_slope_with_log_volume_eV": 0.5, "least_direct_gap_slope_with_log_volume_eV": 0.44, "hydrostatic_bulk_modulus_GPa": 130}, "ground_state": {"method": "r²SCAN", "program": "dft", "energy_above_hull_meV_per_atom": 1, "band_gap_eV": 1.98, "band_gap_with_spin_orbit_eV": 1.99, "magnetic_order": "none"}, "notes_on_the_results": {"notes": ["With 2% less and more volume (steps of 0.02 in ln V), and the shape and atoms relaxed, the pressure changes by +2.73 and −2.49 GPa, which is a bulk modulus of 130 GPa. Each 1% of volume changes a by 0.30%, b by 0.46% and c by 0.24%.", "The r²SCAN gap changes by −12 meV when squeezed and by +8 meV when stretched, so dE/d ln V is 0.50 eV and dE/dP is −3.8 meV per GPa.", "The least direct gap changes by −10 meV when squeezed and by +7 meV when stretched, so its dE/d ln V is 0.44 eV and its dE/dP is −3.4 meV per GPa.", "In this method a strain lowers the structure's energy, so it is mechanically unstable, and these results are for it with its symmetry kept.", "A slope of under 1 eV in the volume is within the method's error, so even its sign is unsure."]}, "run_times": {"this_property": ["r²SCAN relaxation in a fixed cell, 6 runs (12 atoms, 240 k-points): from 10 s (1 step) to 17 s (5 steps) on 16 vCPUs, summing to 81 s.", "r²SCAN single point with band energies, 3 runs (12 atoms, 72 k-points, bands at 63 k-points): 13 to 14 s each on 4 vCPUs (AMD EPYC), summing to 40 s.", "Together these used 24 vCPU-minutes."]}}